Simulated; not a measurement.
{"formula": "MgGeO3", "space_group": "C2/c", "property": "point defect", "of": {"defect": "interstitial Mg"}, "method": {"name": "r²SCAN supercell at one k-point, searched from several starting structures in PBEsol, corrected for its size, and set against HSE06's band edges", "program": "VASP 6.6.1, with our DFT code for the band edges and the permittivity, and pydefect 0.10.1 for the correction", "known_error": "This sort of defect wasn't checked systematically, but donors' levels deeper than 0.1 eV were 0.4 eV from measured ones on average, and anion vacancies' 0.6 eV; formation energies were 0.5 eV off for Schottky and Frenkel pairs, nearly all in halides, and a like calculation of neutral oxygen vacancies was 0.8 eV off."}, "notes": ["Charges from +2 to 0 were calculated, in a supercell of 80 atoms whose images lie 10.0 Å apart. There, at one mean-value k-point, away from Γ, VASP relaxed six defect structures with PBEsol, and then, with r²SCAN, the best at each charge that the defect held. A relaxation stops, often at its first step in the second functional, once it is predicted to gain under 4 meV more in the first or 8 meV in the second, and that gain is counted. One that runs out of steps may have up to 50 meV left. The size correction (after Kumagai and Oba) uses a static permittivity of 7.5 to 9.0 by axis.", "Only its likeliest places were calculated, so a lower one may have been missed. Only the nearest neighbours are listed, so longer bonds may be left out. HSE06 often makes so wide a gap too narrow, by a few tenths of an eV or, in the widest, by over 2 eV, so levels may lie further from one edge or both than is given, and one just inside the true gap may be missed. The edges' error also passes into the formation energies of charged states, and of those with a shallow or localised carrier.", "The remaining notes are on the crystal's structure and ground state.", "The gap in r²SCAN is typically 20 to 30% too narrow, by our tests."], "caution": "Some of these results are doubtful; see the notes after them.", "values": {"host_band_gap_eV": 4.59, "stable_charges": [2, 0], "further_charges_may_be_stable": true, "transition_levels": [{"charges": "+2/0", "above_valence_band_eV": 3.05, "below_conduction_band_eV": 1.54}], "formation_energy_with_fermi_level_at_valence_band_top_eV": {"+2": -1.82, "+1": 1.57, "0": 4.27}, "formation_energy_with_fermi_level_in_mid_gap_eV": 2.77, "growth_for_these_energies": {"favours_the_defect": "most", "chemical_potentials_from_elements_at_0_K_eV": {"Mg": -3.45}, "in_equilibrium_with": ["elemental Ge", "solid Mg₂GeO₄ from the Materials Project"]}, "opposite_growth": {"chemical_potentials_from_elements_at_0_K_eV": {"Mg": -5.2}, "in_equilibrium_with": ["O₂ gas at 1000 K and 1 bar", "solid GeO₂ from the Materials Project"], "adds_to_formation_energy_eV": 1.75}, "capture_of_a_carrier": {"charge_before": 0, "captures": "hole", "zero_phonon_line_eV": 2.7, "relaxation_energy_eV": 1.32, "mean_phonon_energy_meV": 66, "huang_rhys_factor": 20.0, "classical_barrier_to_nonradiative_capture_eV": 0.37, "emission_peak_if_radiative_eV": 1.39, "emission_width_at_300_K_eV": 0.75}}, "structure": {"cell": {"a": 9.604, "b": 8.931, "c": 5.163, "beta": 100.84}, "sites": [["Mg", "4e", 0, 0.0926, 0.25], ["Mg", "4e", 0, 0.7305, 0.25], ["Ge", "8f", 0.1997, 0.4052, 0.29], ["O", "8f", 0.116, 0.0904, 0.6309], ["O", "8f", 0.1172, 0.2566, 0.1182], ["O", "8f", 0.1389, 0.4302, 0.5981]], "relaxed_in": "r²SCAN", "starting_structure": "a measured one from the Crystallography Open Database"}, "ground_state": {"method": "r²SCAN", "program": "our DFT code", "energy_above_hull_meV_per_atom": 0, "magnetic_order": "none"}, "notes_on_the_results": {"notes": ["Aligned by the mean electrostatic potential, HSE06's valence-band top lies 0.84 eV below r²SCAN's, and its conduction-band bottom 0.30 eV above r²SCAN's, whose gap is 3.45 eV with the supercell's settings. Unless it is said below, a deep level stays put while those edges move, so its depth changes by that edge's shift.", "The level (+2/0) takes more than one electron at once (negative U), and there the charge +1 lies 0.34 eV higher.", "At a charge of +2, it has 5 O at 1.83 to 2.15 Å. At a charge of 0, it has 5 O at 1.88 to 2.26 Å, and one Ge atom has moved 0.9 Å away from it.", "From its element at 0 K, whatever else that would form, it costs 3.45 eV less.", "At a charge of 0 the defect can capture a hole from the valence-band top, which frees 2.70 eV. The atoms then move, by 4.7 amu^½ Å in mass-weighted distance, and give 1.32 eV to phonons, so the emission peaks at 1.39 eV. Of that relaxation, 0.27 eV is the correction for the cell's size, mostly for the ions' polarisation beyond it. The motion and its forces are only those within the cell. By the forces that set off that motion, the phonons' mean energy is 66 meV, and so the Huang–Rhys factor is 20. That makes the band 0.69 eV wide at half its height in the cold, and 0.75 eV at 300 K. The two states' parabolas cross 0.37 eV up, which is the classical barrier to capture without light. Any error in HSE06's gap passes into these energies. This capture is at the level (+1/0), 2.70 eV above the valence-band top and 1.89 eV below the conduction-band bottom. That isn't among the levels above, since the state at a charge of +1 misses being stable by 0.34 eV where it comes nearest. In that state, with one unpaired electron and 57% of the atoms' spin on one Ge and two O, it has 5 O at 1.85 to 2.14 Å. Stiff modes rule the phonons' mean energy, so the Huang–Rhys factor is a lower bound. The hole is taken from its band's edge, though by this method it first traps itself in this crystal, by 0.70 eV, which would lower the zero-phonon line by as much. In our tests in GaN, this method's emission peaks were 0.15 to 0.9 eV too low.", "No run was made at a negative charge, since the search stops where PBEsol shows no level of the defect's own for more electrons, so such a state isn't ruled out.", "O₂ is taken as no richer than at 1000 K and 1 bar, and all else is at 0 K. With the Fermi level less than 0.91 eV above the valence-band top its energy is below zero, so it would form until it had pushed the Fermi level back."]}, "run_times": {"this_property": ["Our DFT code, r²SCAN single point (20 atoms, 48 k-points): 9 s on 4 vCPUs (AMD EPYC).", "Our DFT code, HSE06 single point with band energies (20 atoms, 30 k-points, bands at 1 k-point): 48 s on 16 vCPUs (AMD EPYC).", "Our DFT code, r²SCAN single point with band energies (20 atoms, 90 k-points, bands at 4 k-points): 15 s on 4 vCPUs (AMD EPYC).", "Our DFT code, r²SCAN DFPT Γ-point phonons, permittivity and Born charges with their ground state (20 atoms, 48 k-points, further k-points of its own for the field's response): 42 s on 16 vCPUs (AMD EPYC).", "pydefect, finite-size charge corrections, 8 runs: 2 to 3 s each on 4 vCPUs (Intel Xeon), summing to 17 s.", "Its runs, timed or not, include those on the perfect crystal, and any on an element, but not those behind its hull of competing phases."]}}